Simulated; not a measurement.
{"formula": "Eu2TlIn3", "space_group": "P3m1", "property": "plasma frequency and Fermi velocity", "method": {"name": "r²SCAN", "program": "The DFT code and BoltzTraP2 26.3.1", "known_error": "In our tests on 28 metals, its plasma frequencies missed the measured ones by 13% in the median and were mostly too high, most of all in the magnets Fe and FeSn, at 1.7 and 2.6 times the measured."}, "notes": ["BoltzTraP2 interpolated the bands from 2555 irreducible k-points. The sums over the Fermi surface are at 300 K, without spin–orbit coupling. The plasma frequency is Drude's, unscreened. All electrons are taken to have one mean free path λ, which isn't calculated. Correlations that make electrons heavier are left out.", "These are the figures of the magnetic order that is given, and can change much with that order.", "The remaining notes are on the crystal's structure and ground state.", "r²SCAN puts Eu's filled 4f levels too high, which narrows the gap of a compound of divalent Eu or closes it, and its volume can be 5% too small.", "r²SCAN can choose the wrong magnetic order in a metal."], "caution": "The crystal's structure or ground state is in some doubt; see the notes after the results.", "values": {"plasma_frequency_eV": 1.75, "rms_fermi_velocity_1e5_m_per_s": 4.66, "resistivity_times_mean_free_path_1e-16_ohm_m2": 78.6, "lowest_plasma_frequency_eV": 1.29, "highest_plasma_frequency_eV": 1.94, "resistivity_times_mean_free_path_along_best_axis_1e-16_ohm_m2": 65.2, "resistivity_times_mean_free_path_along_worst_axis_1e-16_ohm_m2": 133, "spin_polarisation_of_current_percent": 33}, "structure": {"cell": {"a": 5.006, "c": 7.898}, "sites": [["Eu", "1a", 0, 0, 0], ["Eu", "1a", 0, 0, 0.4998], ["Tl", "1b", "1/3", "2/3", 0.1985], ["In", "1b", "1/3", "2/3", 0.789], ["In", "1c", "2/3", "1/3", 0.2975], ["In", "1c", "2/3", "1/3", 0.703]], "relaxed_in": "r²SCAN", "starting_structure": "a calculated one from the Open Quantum Materials Database"}, "ground_state": {"method": "r²SCAN", "program": "dft", "energy_above_hull_meV_per_atom": 4, "magnetic_order": "ferromagnetic", "kind_of_order_is_decided_in_this_method": false}, "notes_on_the_results": {"notes": ["The plasma frequency is 1.94 eV in the ab plane and 1.29 along c, with a root mean square of 1.75.", "The resistivity times λ is 65.2 × 10⁻¹⁶ Ω m² in the ab plane and 133 along c, with a harmonic mean of 78.6.", "The mean plasma frequency is 1.43 eV for the majority spin and 1.02 eV for the minority spin, which add in squares. In these sums the two spins have 0.12 and 0.04 states per eV and atom, with root-mean-square velocities of 4.34 and 5.57 × 10⁵ m/s. With one relaxation time, the current's spin polarisation is 33%, in favour of the majority spin.", "The remaining notes are on the crystal's structure and ground state.", "The magnetic order is undecided, since the lowest states are too close to rank with confidence.", "Spin–orbit coupling takes the ground state's density of states at the Fermi level from 0.16 to 0.25 per eV per atom."]}, "run_times": {"this_property": ["r²SCAN single point with band energies, 12 runs (6 atoms, 800 k-points, spin-polarised): from 14 s (bands at 161 k-points) to 67 s (bands at 852 k-points) on 16 vCPUs, summing to 9.1 min.", "BoltzTraP2, band interpolation and Boltzmann transport, 5 runs (6 atoms): from 16 s (20 bands, 54 irreducible k-points) to 62 s (20 bands, 2,555 irreducible k-points) on 4 vCPUs (AMD EPYC), summing to 2.4 min.", "Together these used 2.6 vCPU-hours."]}}